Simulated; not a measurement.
{"material": "amorphous As₅₀Te₄₀Se₁₀", "family": "infrared chalcogenide glasses", "design": {"base": "As", "second": "Se", "second_percent": 10, "third": "Te", "third_percent": 40, "fourth": null, "fourth_percent": 0}, "nominal_atomic_percent": {"As": 50.0, "Se": 10.0, "Te": 40.0}, "method": "One cell of this glass, which learned potentials quenched from the melt and DFT then relaxed. One cell's values scatter about the glass's. The melts were cooled under a load, which was chosen to bring six trial glasses near their measured densities. So fast a quench leaves more disorder than a real glass has, and the composition may really crystallise or unmix. VASP then calculated the cells in r²SCAN+rVV10 at one k-point, without spin. A cell counts as relaxed if no force is over 0.15 eV/Å. A learned potential proposes how the ions follow a strain or a field, and directions in which it slides are pinned. That can leave one cell's modulus a fifth too high. The moduli are Voigt's averages, an upper bound. Neighbours are counted within 0.4 Å of the sum of their covalent radii but not across four-membered rings, and their means are over the atoms. The mean bond length averages each kind of bond's median. The formation energy is from the elements' crystals and molecules, whose runs had their own cutoff and k-meshes, with no correction. The electrons' responses are plain r²SCAN's. The spectrum is of independent electrons on a finer mesh, with the empty bands raised by HSE06's shift. Tauc's line is fitted where α is 100,000 to 400,000 per cm. The index is at 1550 nm, from that spectrum alone. The index leaves out the defects' absorption, below the Tauc gap or under 0.25 eV in r²SCAN. A nearly gapless cell's index can be a fifth from the others'.", "check_against_measurements": {"summary": "Against measurements on chalcogenide films and glasses, this method's mean error, and its root-mean-square error in a change, were: density 3% low and 4% (32 cases, and 1 with no value); Young's modulus 14% low and 20% (32 cases); index 7% high and 11% (18 cases); dielectric constant κ 4% high and 24% (8 cases, and 2 with no value); Tauc gap 22% low and 29% (27 cases). Over amorphous materials of all sorts, they were 1% high and 2% for 50 bond lengths, and 1% high and 13% for 53 coordination numbers. Between like materials the Tauc gap did no better than predicting no change. There were too few cases to judge dielectric constant κ. No formation energy or thermal conductivity was compared.", "properties": {"density": {"bar": "met", "least_change_taken_as_resolved": "10%"}, "Young's modulus": {"bar": "missed, with an error in a change of 20%, against a bar of 13% and 44% for predicting no change", "least_change_taken_as_resolved": "22%"}, "refractive index": {"bar": "missed, with an error in a change of 11%, against a bar of 3.5% and 22% for predicting no change", "least_change_taken_as_resolved": "13%"}, "mean bond length": {"bar": "missed, with an error in a change of 2.7% among films, against a bar of 2% and 22% for predicting no change", "least_change_taken_as_resolved": "4%"}, "mean coordination number": {"bar": "missed, with an error in a change of 13% (15% among films), against a bar of 10% and 69% for predicting no change", "least_change_taken_as_resolved": "17%"}}, "failed": {"Tauc gap, between like materials": "an error in a change of 29%, against a bar of 9% and 24% for predicting no change"}}, "atoms_in_the_cell": {"As": 50, "Se": 10, "Te": 40}, "density_g_per_cm3": 5.221, "youngs_modulus_gpa": 21.073, "mean_coordination": 2.52, "mean_bond_length_angstrom": 2.581, "formation_energy_ev_per_atom": 0.093, "refractive_index": 4.227, "tauc_gap_ev": 0.808, "bulk_modulus_gpa": 15.951, "shear_modulus_gpa": 8.233, "hse06_gap_between_levels_at_gamma_ev": 0.331, "failures": ["It gave no response to a field. Its gap in r²SCAN is under 0.25 eV, which is too narrow for a finite field."], "structure_from_the_learned_potential": {"cubic_cell_side_angstrom": 14.439, "positions_angstrom": {"As": [[4.763, 13.005, 13.417], [12.741, 0.753, 10.24], [2.161, 2.502, 6.508], [3.87, 9.827, 4.136], [4.715, 9.927, 1.787], [11.532, 10.537, 10.091], [0.98, 9.775, 13.793], [8.36, 9.854, 0.229], [11.215, 5.966, 0.338], [5.617, 14.314, 6.624], [7.793, 2.711, 6.857], [7.106, 10.602, 9.069], [7.959, 11.154, 11.313], [10.689, 5.688, 8.401], [0.594, 1.923, 2.206], [10.36, 12.291, 4.021], [12.662, 11.097, 12.246], [13.833, 6.104, 10.125], [13.447, 8.804, 12.655], [0.18, 8.443, 10.478], [13.989, 1.791, 12.113], [3.796, 9.876, 10.258], [3.193, 4.754, 6.544], [7.069, 13.4, 14.252], [12.5, 3.769, 12.378], [2.059, 3.489, 9.812], [7.572, 0.002, 12.079], [14.359, 0.719, 8.343], [5.683, 1.474, 11.352], [3.902, 4.315, 3.619], [4.076, 3.178, 1.379], [9.014, 14.28, 4.793], [0.897, 11.068, 2.778], [8.198, 4.359, 10.51], [10.079, 14.054, 7.07], [6.657, 7.858, 11.694], [7.218, 6.548, 2.889], [1.608, 5.257, 3.358], [4.788, 6.667, 3.394], [9.404, 2.204, 10.135], [6.726, 3.487, 12.331], [11.668, 2.79, 9.353], [0.331, 3.123, 8.04], [12.091, 13.531, 2.637], [5.749, 8.548, 9.47], [14.003, 11.287, 0.723], [9.888, 9.551, 7.283], [7.563, 4.172, 3.439], [3.604, 2.046, 8.513], [7.171, 6.951, 0.442]], "Se": [[7.07, 12.798, 5.442], [5.961, 2.058, 5.462], [11.524, 6.754, 10.398], [8.884, 5.366, 14.136], [2.757, 5.581, 8.815], [0.093, 3.488, 3.978], [11.555, 12.24, 6.112], [12.106, 3.713, 0.357], [14.266, 5.397, 12.395], [1.59, 6.249, 5.566]], "Te": [[3.677, 12.387, 1.344], [9.147, 8.838, 11.661], [7.085, 10.938, 2.311], [1.522, 11.321, 6.731], [1.372, 7.938, 1.227], [13.486, 11.693, 8.735], [12.777, 0.305, 13.908], [8.71, 9.615, 4.85], [5.502, 6.775, 5.946], [2.475, 7.795, 11.526], [5.402, 9.766, 12.921], [4.678, 5.96, 0.03], [12.295, 8.959, 6.354], [7.387, 0.552, 8.441], [6.822, 0.376, 2.049], [14.334, 13.17, 3.975], [6.021, 9.498, 5.829], [2.233, 0.064, 9.528], [2.778, 9.16, 7.785], [5.255, 12.423, 9.258], [3.047, 1.116, 2.809], [9.944, 12.603, 10.26], [14.029, 8.752, 3.21], [11.484, 1.431, 3.517], [9.53, 1.678, 12.731], [0.783, 13.433, 14.287], [3.92, 1.069, 13.264], [10.047, 11.843, 14.423], [11.515, 1.858, 6.741], [7.867, 2.863, 1.171], [6.537, 4.417, 8.49], [10.764, 9.498, 1.376], [0.393, 12.246, 11.178], [11.195, 6.491, 2.905], [8.722, 7.242, 7.743], [3.514, 12.271, 4.941], [1.626, 3.64, 0.433], [12.596, 6.194, 6.67], [9.957, 4.496, 4.422], [4.596, 4.989, 11.879]]}}, "structure_relaxed_by_dft": {"cubic_cell_side_angstrom": 14.527, "positions_angstrom": {"As": [[5.142, 12.962, 13.585], [12.755, 0.879, 10.293], [2.218, 2.507, 6.62], [3.913, 10.005, 4.124], [4.917, 10.155, 1.836], [11.57, 10.647, 10.271], [1.01, 9.79, 13.945], [8.457, 9.81, 0.08], [11.078, 6.131, 0.157], [5.678, 14.075, 6.875], [7.659, 2.598, 6.771], [6.969, 10.544, 8.882], [7.758, 11.032, 11.203], [10.577, 5.749, 8.343], [0.393, 2.043, 2.117], [10.6, 12.42, 4.533], [12.779, 11.147, 12.38], [13.875, 6.249, 10.068], [13.502, 8.841, 12.878], [0.078, 8.564, 10.621], [13.981, 1.859, 12.253], [3.679, 9.789, 10.213], [3.221, 4.792, 6.573], [7.391, 13.581, 0.065], [12.483, 3.846, 12.466], [2.12, 3.593, 9.886], [7.774, 0.093, 12.344], [14.458, 0.822, 8.457], [5.795, 1.375, 11.403], [3.936, 4.259, 3.637], [3.956, 3.102, 1.396], [9.011, 14.302, 5.283], [0.96, 11.17, 2.795], [8.172, 4.428, 10.506], [10.278, 14.205, 7.469], [6.634, 7.787, 11.542], [7.207, 6.578, 2.982], [1.616, 5.243, 3.391], [4.738, 6.629, 3.401], [9.462, 2.305, 10.197], [6.723, 3.475, 12.337], [11.728, 2.967, 9.412], [0.38, 3.228, 8.124], [12.109, 13.373, 2.635], [5.617, 8.482, 9.342], [14.11, 11.342, 0.754], [10.547, 9.742, 7.379], [7.547, 4.174, 3.516], [3.641, 2.08, 8.633], [7.227, 7.022, 0.522]], "Se": [[7.275, 12.615, 5.78], [5.802, 1.889, 5.5], [11.527, 6.768, 10.335], [8.772, 5.366, 14.143], [2.774, 5.675, 8.82], [0.038, 3.526, 3.997], [12.025, 12.687, 6.416], [12.127, 3.954, 0.343], [14.308, 5.418, 12.304], [1.554, 6.228, 5.589]], "Te": [[3.794, 12.459, 1.258], [9.13, 8.826, 11.584], [7.376, 11.058, 2.231], [1.552, 11.523, 6.777], [1.26, 7.913, 1.285], [13.524, 11.879, 8.959], [12.743, 0.268, 13.92], [9.833, 9.892, 4.859], [5.354, 6.911, 5.963], [2.398, 7.828, 11.599], [5.458, 9.635, 12.899], [4.811, 5.926, 0.062], [13.019, 8.745, 7.229], [7.476, 0.559, 8.517], [6.685, 0.432, 2.233], [14.394, 13.285, 3.918], [6.218, 9.425, 5.251], [2.133, 0.223, 9.808], [2.512, 9.207, 7.818], [5.162, 12.4, 9.245], [2.782, 1.093, 2.73], [9.876, 12.641, 10.718], [14.166, 8.916, 3.298], [11.321, 1.133, 3.368], [9.632, 1.911, 12.811], [0.693, 13.528, 14.335], [4.063, 0.827, 13.346], [10.357, 11.688, 13.905], [11.437, 2.02, 6.942], [7.633, 2.889, 1.233], [6.656, 4.519, 8.383], [10.877, 9.668, 1.244], [0.555, 12.221, 11.289], [10.974, 6.678, 2.733], [8.945, 7.64, 7.535], [3.552, 12.448, 5.024], [1.577, 3.669, 0.359], [12.461, 6.137, 6.544], [10.093, 4.444, 4.126], [4.675, 5.103, 11.941]]}}, "run_times": ["melt and quench on a learned NEP in LAMMPS, and an anneal on PET-MAD-S 1.6, 6 runs (100 atoms): 758 to 792 s each on 4 vCPUs (Intel Xeon).", "r²SCAN+rVV10 relaxation in VASP, 6 runs (100 atoms): 1,428 to 2,679 s each on 16 vCPUs (AMD EPYC, Intel Xeon).", "r²SCAN response to a field in VASP, 2 runs (100 atoms): 2,045 to 7,191 s each on 16 vCPUs (AMD EPYC).", "r²SCAN+rVV10 force constants in VASP, 2 runs (100 atoms): 611 to 633 s each on 16 vCPUs (AMD EPYC, Intel Xeon).", "r²SCAN+rVV10 elastic constants in VASP, 5 runs (100 atoms): 718 to 1,018 s each on 16 vCPUs (AMD EPYC, Intel Xeon).", "HSE06 levels in VASP, 4 runs (100 atoms): 177 to 547 s each on 16 vCPUs (AMD EPYC, Intel Xeon).", "r²SCAN optical spectrum in VASP, 4 runs (100 atoms): 584 to 824 s each on 16 vCPUs (AMD EPYC).", "r²SCAN response to a field in VASP, with no result, 2 runs: 188 to 11,323 s each on 16 vCPUs (AMD EPYC, Intel Xeon).", "r²SCAN+rVV10 elastic constants in VASP, with no result: 1,336 s on 16 vCPUs (AMD EPYC)."]}